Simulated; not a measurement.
{"property": "XPS core-level shifts at a defect", "host": "Hf₀.₅Zr₀.₅O₂ in hafnia's polar orthorhombic form, with Hf and Zr in alternate (001) planes", "formula": "HfZrO4", "space_group": "Pc", "defect": "a vacancy of Hf next to a vacancy of O", "symbol": "v_Hf–v_O(-2)", "charge": -2, "series": ["Core-level shifts of the host's atoms around native defects in Hf₀.₅Zr₀.₅O₂ in hafnia's polar orthorhombic form, with Hf and Zr in alternate (001) planes"], "method": "Every value is calculated by DFT, and not measured, in the plane-wave PAW program VASP 6.6.1. The cell has 144 sites, on a lattice from r²SCAN in our DFT code, with one mean-value k-point, a cutoff of 410 eV and the PAW files Hf_sv_GW, O and Zr_sv. The start is the lowest state of this charge in an earlier search of many sites, shapes and spins, in r²SCAN and HSE06. Its relaxation is in the meta-GGA r²SCAN, as a closed shell. That state's bonds, charges and core levels are used to choose at most three atoms, within 5.5 Å of the defect. On that structure, r²SCAN, the screened hybrid HSE06 and the GGA PBEsol give each one's binding energy as the difference of two total energies (ΔSCF), without and with a whole core hole. Its electron leaves the cell, the valence electrons relax, and the atoms and the other core electrons are held. The hole has no spin, and there is no spin–orbit coupling. Such an energy holds a constant of the PAW file, so only its shift is given, from a reference in the same supercell. Our own code aligns each cell with the perfect one by its far atoms' core levels, and takes out the potential of a charged defect's images, as Kumagai and Oba's point charges (Phys. Rev. B 89, 195205) in the crystal's calculated static permittivity. Bader charges are from critic2, with the smooth valence density summed in the whole density's basins, so they can differ from all-electron ones. The warm-ups start from neutral atoms' density, which in a charged cell draws a harmless warning from VASP's mixer (BRMIX).", "definitions": "A positive shift is to a higher binding energy. It's that between two peaks of one sample, with one Fermi level, in the limit of few defects. A defect that moves the Fermi level also moves all the peaks together, which isn't counted. A charged defect's own potential is counted, with no screening by free carriers or by a nearby defect of the other sign. The initial-state part is from the Kohn–Sham core level in the ground state, and the screening part is the rest, which is negative where the electrons screen the hole better than at the reference. The final state is the one that an SCF with a closed shell reached, and there are no satellites, widths or intensities. Few atoms lie beside a dilute defect, so a shift doesn't show that its peak could be seen. A small v is a vacancy.", "lab_check": "This method missed its lab check, whose mark was a mean miss of 25%. On 36 shifts of a host's atom with one or two known bonds changed, r²SCAN's mean miss was 0.63 eV, or 56% of the measured shifts' mean size (59% in HSE06 and 52% in PBEsol). Of the 34 that were measured at 0.3 eV or more, it gave 33 the right sign and 1 almost no shift, but it gave the smaller shift of Si–H in silicon the wrong sign. All are lines of O, C, Si, Ge or As, so no metal's line was checked, and none was measured at a lone defect in a bulk crystal. They are of the same bond at a surface, at an interface or in a film, where its strain, screening and charge differ. Our shift was too large in 13 of the 14 where our defect was charged (mostly O–H), and too small in 15 of the 22 where it was neutral. On 6 shifts between two forms of a guest, mostly in heavily doped or implanted samples, r²SCAN's mean miss was 2.55 eV (89%), with every sign right. Most of that miss is from two shifts in SiO₂ between forms of opposite charge, which it made about 2.5 times too large.", "known_error": "In our tests in r²SCAN, a cell about twice as large moved 35 shifts at 16 charged defects by a mean 0.02 eV (1.5% of their mean size) and at most 0.08, and 12 shifts at 6 neutral ones by a mean 0.04 eV (6%) and at most 0.15, at a deep defect in silicon. A cutoff of 600 eV with harder PAW files for the light elements moved 20 shifts by a mean 0.01 eV (0.7%). Like atoms' core levels in the perfect cells differ by up to 0.04 eV, and mostly by under 0.01, so a shift of under 0.1 eV means little. Searching 61 defects again, with three times the random moves, found a lower state at 7 of their 183 stable charges (4%).", "notes": ["In our tests on a few gas molecules, this PAW file for Hf, with its frozen core, made Hf 4f shifts from the HfO₂ molecule's line about 0.3 eV (19%) larger than all-electron ΔSCF's in PySCF."], "lines": [{"line": "Hf 4f", "atom": "Hf4", "which": "the Hf whose bonds the defect changes most, or one of several such, which is on or near a site of its own, 2.3 Å from the nearest part of the defect", "neighbours_in_r²SCAN": "6 O at 2.00 to 2.23 Å", "Bader_charge_in_r²SCAN_e": 2.6, "against": "the line of Hf in the perfect crystal", "shift_eV": {"r²SCAN": -0.17, "HSE06": -0.15, "PBEsol": -0.16}, "agreement_between_methods": "The three methods agree on the sign. They span 0.02 eV, or 13% of their mean size.", "parts_in_r²SCAN_eV": {"initial_state": -0.18, "screening": 0.01}, "alignment_and_images_included_in_r²SCAN_eV": -0.48, "reference_sites_in_r²SCAN": [{"neighbours": "7 O at 2.04 to 2.25 Å", "Bader_charge_e": 2.66}]}, {"line": "O 1s", "atom": "O6", "which": "the O whose bonds the defect changes most, or one of several such, which is on or near a site of its own, 2.4 Å from the nearest part of the defect", "neighbours_in_r²SCAN": "2 Zr at 2.04 to 2.15 Å and 1 Hf at 2.06 Å", "Bader_charge_in_r²SCAN_e": -1.29, "against": "the line of O on the same kind of site in the perfect crystal", "shift_eV": {"r²SCAN": -1.06, "HSE06": -1.12, "PBEsol": -1.03}, "shift_from_the_mean_line_of_all_its_sites_eV": {"r²SCAN": -0.84, "HSE06": -0.88, "PBEsol": -0.8}, "agreement_between_methods": "The three methods agree on the sign. They span 0.09 eV, or 8% of their mean size.", "parts_in_r²SCAN_eV": {"initial_state": -1.02, "screening": -0.04}, "alignment_and_images_included_in_r²SCAN_eV": -0.48, "reference_sites_in_r²SCAN": [{"share": 0.25, "neighbours": "2 Hf at 2.12 to 2.24 Å and 2 Zr at 2.15 to 2.26 Å", "Bader_charge_e": -1.34, "shift_from_the_mean_eV": 0.21}, {"is_this_atom's": true, "share": 0.25, "neighbours": "2 Hf at 2.13 to 2.25 Å and 2 Zr at 2.13 to 2.26 Å", "Bader_charge_e": -1.34, "shift_from_the_mean_eV": 0.23}, {"share": 0.25, "neighbours": "2 Hf at 2.04 to 2.13 Å and 1 Zr at 2.17 Å", "Bader_charge_e": -1.32, "shift_from_the_mean_eV": -0.22}, {"share": 0.25, "neighbours": "2 Zr at 2.04 to 2.16 Å and 1 Hf at 2.13 Å", "Bader_charge_e": -1.32, "shift_from_the_mean_eV": -0.22}]}, {"line": "Zr 3d", "atom": "Zr5", "which": "the Zr whose bonds the defect changes most, or one of several such, which is on or near a site of its own, 2.3 Å from the nearest part of the defect", "neighbours_in_r²SCAN": "6 O at 2.00 to 2.19 Å", "Bader_charge_in_r²SCAN_e": 2.63, "against": "the line of Zr in the perfect crystal", "shift_eV": {"r²SCAN": -0.14, "HSE06": -0.12, "PBEsol": -0.14}, "agreement_between_methods": "The three methods agree on the sign. They span 0.02 eV, or 15% of their mean size.", "parts_in_r²SCAN_eV": {"initial_state": -0.12, "screening": -0.02}, "alignment_and_images_included_in_r²SCAN_eV": -0.48, "reference_sites_in_r²SCAN": [{"neighbours": "7 O at 2.04 to 2.26 Å", "Bader_charge_e": 2.67}]}], "structure_in_r²SCAN": {"shape": "A 3-fold site of O is empty. A 7-fold site of Hf is empty. The two empty sites are 2.04 Å apart. The empty site of O is of kind 3 of 4, which has 2 Hf at 2.04 to 2.13 Å and 1 Zr at 2.17 Å in the perfect crystal.", "largest_force_eV_per_Å": 0.03, "triplet_above_the_closed_shell_at_this_structure_and_k_point_eV": 4.36, "nearest_and_most_shifted_atoms": {"columns": "atom, x, y and z (Å from the defect's middle), Bader charge (e), and initial-state shift (eV; Hf 4f, O 1s and Zr 3d) from its own site in the perfect crystal, or for one of the defect's own atoms from its reference", "rows": ["O1 -1.125 2.869 -0.878 -1.37 +0.15", "O2 2.132 0.323 -0.522 -1.26 -0.75", "O3 -1.071 -1.869 1.659 -1.25 -0.98", "Hf4 -2.363 1.903 0.472 +2.60 -0.18", "Zr5 0.210 1.915 -2.332 +2.63 -0.12", "O6 1.688 -2.394 -1.005 -1.29 -1.02", "O7 1.765 -2.322 1.729 -1.27 -0.91", "O8 -1.247 -1.945 -1.031 -1.27 -0.78", "O9 0.958 0.128 2.589 -1.24 -0.85", "O10 -2.972 0.186 -0.366 -1.34 -0.08", "O11 -1.649 0.879 2.127 -1.32 -0.12", "O12 -1.602 0.872 -2.870 -1.34 -0.27", "O13 1.447 2.878 -0.930 -1.35 -0.17", "O14 0.962 0.180 -2.981 -1.31 -0.26", "O15 -1.000 3.259 1.604 -1.36 -0.25", "Zr16 -2.497 -0.855 -2.216 +2.65 -0.46", "Zr17 2.682 -0.855 2.881 +2.65 -0.63", "Zr18 0.100 1.823 2.936 +2.63 -0.60"]}, "primitive_cell_Å": ["0.0000 5.0511 0.0000", "-0.0077 0.0000 5.0781", "5.2654 0.0000 -0.0080"], "supercell_matrix": [[-2, 1, -1], [1, -2, -1], [-1, -2, 1]], "nearest_image_Å": 12.5}, "run_times": ["r²SCAN relaxation in VASP, with core levels and a triplet's single point (142 atoms): 1,965 s on 16 vCPUs (AMD EPYC).", "r²SCAN relaxation of the perfect cell in VASP, with core levels (144 atoms): 748 s on 16 vCPUs (AMD EPYC).", "r²SCAN single point in VASP, and its Bader charges in critic2, 2 runs (142 to 144 atoms): 243 s each on 16 vCPUs (AMD EPYC).", "r²SCAN single points without a core hole and with each, in VASP, from a semilocal warm-up, 4 runs (142 to 144 atoms): 438 to 1,424 s each on 16 vCPUs (AMD EPYC, Intel Xeon).", "HSE06 single point without a core hole, in VASP, from a semilocal warm-up, 2 runs (142 to 144 atoms): 883 to 1,276 s each on 16 vCPUs (AMD EPYC, Intel Xeon).", "HSE06 single point with a core hole, in VASP, from a semilocal warm-up, 9 runs (142 to 144 atoms): 953 to 1,668 s each on 16 vCPUs (AMD EPYC, Intel Xeon).", "PBEsol single points without a core hole and with each, in VASP, from a semilocal warm-up, 4 runs (142 to 144 atoms): 208 to 1,772 s each on 16 vCPUs (AMD EPYC).", "PBEsol single point without a core hole, in VASP, from a semilocal warm-up (144 atoms): 122 s on 16 vCPUs (AMD EPYC)."]}